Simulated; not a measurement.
{"step": "AlH3(N(CH3)3)* → AlH2(N(CH3)3)* + H*", "covered_by": "I*, 6 in the cell, or 5.3 a nm²", "face": "Mo(110)", "about": "Part of a network of reactions for the thermal atomic layer deposition of Mo on itself. The slab was cut from the crystal at rev-vdW-DF2's lattice (a = 3.149 Å), and is 6.7 Å thick, with its lowest 50% of atoms held. In rev-vdW-DF2's tests of this slab with Cl, CO and an adatom, a finer k-mesh than the energies' moved an energy of adsorption by up to 0.03 eV (1.5%), a wider cell (where the site was the same) by 0.02 eV (0.8%), and more held layers by 0.02 eV (0.9%), where the percentages are of those energies' mean size. ", "method": "Plane-wave PAW DFT in our DFT code. rev-vdW-DF2 made the structures and vibrations, from starts that learned potentials proposed, and r²SCAN+rVV10, optB88-vdW and RPBE are single points on those structures. optB88-vdW is close kin to rev-vdW-DF2, so their agreement shows little. RPBE has no dispersion, so it binds large fragments too weakly, to the slab and to each other. A star marks what is adsorbed. Energies are electronic, with no zero-point energy unless they say so. PET-MAD ran with D3 dispersion. The slab is Mo64, with its lowest 32 atoms held, in a cell of 1.12 nm² by 25 Å, with a dipole correction. Its k-mesh is 2×2 shifted for structures and 3×3 for energies, which are extrapolated from a Gaussian smearing of 0.2 eV. Each energy had a search for lower electronic states. rev-vdW-DF2's also tested for a magnet, and the other methods have spin only where it found one. In a bond or a structure the slab's atoms are marked (s) and the layer's (l), and z is from the slab's highest atom under the layer alone. Atoms count as bonded within 1.22 times the sum of their covalent radii plus 0.1 Å, and hollows of different stacking aren't told apart. Wavenumbers are with the slab held still, so by the reduced mass the stretch of a bond to one of its atoms is too low, by up to about half where that atom is much the lighter. The layer is held still too, so the stretch of a heavy atom's bond to one of its light atoms can be several times too low. The layer's copies are spectators, and whatever the equation names is added to them. Every structure has that same count, which stay whole on the slab but are arranged anew, and its energy is taken against the layer alone, as its own search arranged it, which needn't be the lowest way. What is added can squeeze the spectators into the rest of a small cell, which can cost more than on a wide face at this coverage. Only a metal atom that is added, bare or in a complex, may bond to spectators, and not if one of its ligands is their like. Any other bond to one counts as another species, and so as another step. Whether such a layer would form, or last at a process's temperature, isn't tested here. Each reactant and product is at its lowest found, in a cell of its own with the whole layer. But AlH3(N(CH3)3)* was sought by landing the free molecule, so a lower form may lie behind a barrier. A path may pass through such a form, and the values still count from the given one.", "the_layer_alone_in_rev-vdW-DF2": {"copies_by_their_bonds": {"I to 3 Mo": 6}}, "search": "The learned potential PET-MAD began 18 scans and 40 guesses with the bonds half made, tried tops in 96 further arrangements of the spectators, and refined the lowest. DFT tried 3 of its lowest paths, and a lower one may exist. Moves between sites, of the spectators too, are taken to be faster than the step.", "known_errors": ["Against 15 barriers of small molecules on Ru, Rh, Ir and NiAl, derived from measurements (three are those of functionals that match molecular beams, one of them RPBE), the mean absolute error was 0.41 eV (46% of the mean size) in rev-vdW-DF2, 0.50 (55%) in r²SCAN+rVV10, 0.35 (39%) in optB88-vdW and 0.16 (18%) in RPBE. On average rev-vdW-DF2 put the 7 from the gas 0.56 eV (77%) too low, the 5 splittings on the surface 0.29 eV (31%) too low and the 3 recombinations 0.28 eV (22%) too high. In rev-vdW-DF2, 29 differences between them of over 0.2 eV (0.87 on average) were 58% off, and 86% had the right sign. So rev-vdW-DF2 missed our pass mark (0.2 eV and 25%, with differences under 50% off and 85% right in sign). RPBE met it. Trends between faces are barely tested. No measured case had a halogen, a precursor or a large ligand, or was on Mo or a silicide.", "In all 26 whole reactions that were checked against tabulated enthalpies (of metal halides, carbonyls and RuO₄), all four methods put the way from the gaseous precursor to the film too far uphill, by a mean 1.6 to 1.9 eV a molecule (47% to 57% of the mean size). Their spread doesn't show this error, and how it's shared among the steps is unknown.", "That check is of clean faces. Among spectators only two values were checked, water's binding among O on Ru and CO's barrier to burning among O on Rh (with 0.44 of a layer, against the measured 0.5), and the mean absolute error was 0.18 eV (20% of the mean size) in rev-vdW-DF2, 0.33 (37%) in r²SCAN+rVV10, 0.18 (21%) in optB88-vdW and 0.27 (30%) in RPBE. These are too few for a pass.", "A lower arrangement may exist. A fragment that is no step's reactant has seldom had such a start.", "Of 161 random states and tops on covered faces, a search twice as long from another seed found one lower by over 0.1 eV for 29 (18%), by 1.12 eV at most, and only a higher one for 25. It found one for 1 of the 2 that had none.", "In 14 random cases with no spin in the narrower cells, VASP's r²SCAN+rVV10 gave the saddles' heights over their two ends within 0.008 eV of this program's on average (1.0% of their mean size), and 0.04 eV at worst."], "outcome": "The top is a saddle that was converged on DFT's forces, with a negative curvature along its mode. DFT relaxations from its two sides gave the structures before and after it. Those could stop at 0.05 eV/Å, so either may be a shelf and no true minimum.", "top_above_the_reactants_eV": {"covered": {"rev-vdW-DF2": 0.25, "r²SCAN+rVV10": 0.29, "optB88-vdW": 0.29, "RPBE": 0.28, "range": "0.04 eV, 14% of their mean size (0.04 eV without RPBE)"}, "clean": {"rev-vdW-DF2": 0.08, "r²SCAN+rVV10": 0.07, "optB88-vdW": 0.1, "RPBE": 0.08}}, "top_above_the_free_molecule_eV": {"covered": {"rev-vdW-DF2": -2.19, "r²SCAN+rVV10": -2.47, "optB88-vdW": -2.1, "RPBE": -0.7, "range": "1.77 eV, 95% of their mean size (0.37 eV without RPBE)", "signs": "agree"}, "clean": {"rev-vdW-DF2": -3.46, "r²SCAN+rVV10": -3.88, "optB88-vdW": -3.33, "RPBE": -2.51}}, "rise_of_the_top_from_the_clean_face_eV": {"rev-vdW-DF2": 1.26, "r²SCAN+rVV10": 1.41, "optB88-vdW": 1.23, "RPBE": 1.81, "range": "0.58 eV, 41% of their mean size (0.18 eV without RPBE)", "signs": "agree"}, "entrance": "PET-MAD pressed the molecule through the layer onto the slab and lifted it off in several ways, and DFT relaxed only the highest point of the lowest one or two, with the height of its centre held and springs that keep its bonds from stretching far, which can raise it. A point whose layer then moved by over 0.8 Å is passed over, so the easiest way in may be lower. It lay 2.9 Å from the slab, and at -0.30 eV against the free molecule in rev-vdW-DF2. So no clear barrier over the gas was seen, but the potential may hide one further in.", "rates": {"about": "By transition-state theory, at kT/h over the highest in free energy of the top and the two sides, with no tunnelling, diffusion or count of equivalent paths. Where two fragments meet, a constant is per site, and is to be multiplied by both coverages. The adsorbate's atoms vibrate harmonically on a rigid slab, with imaginary modes and those under 50 cm⁻¹ raised to that, which understates the entropy of what is loosely bound. They leave out the layer's own vibrations and the entropy of its arrangements. The products apart have no energy here, so no rise to them is counted.", "°C": [200, 300, 400], "forward": {"rev-vdW-DF2_zero_point_change_to_the_top_eV": -0.08, "rev-vdW-DF2_prefactor_over_the_top_at_300_°C_per_s": "1.5e+13", "log10_rate_constant_per_s": {"rev-vdW-DF2": [11.3, 11.7, 12.0], "r²SCAN+rVV10": [10.9, 11.3, 11.7], "optB88-vdW": [10.8, 11.3, 11.6], "RPBE": [10.9, 11.4, 11.7], "range": [0.5, 0.4, 0.4], "range_without_RPBE": [0.5, 0.4, 0.4]}}, "from_the_gas": {"about": "Of an ideal gas that is trapped at every collision, and then either leaves or takes this step, on 15 sites a nm². It assumes a free way to where the path begins, which may be a ready hole in the layer, so the real chance may be orders of magnitude lower.", "collisions_per_site_and_s_at_10_Pa": [8600.0, 7800.0, 7200.0], "log10_chance_per_collision_if_the_way_in_is_free": {"rev-vdW-DF2": [0.0, 0.0, 0.0], "r²SCAN+rVV10": [0.0, 0.0, 0.0], "optB88-vdW": [0.0, 0.0, 0.0], "RPBE": [0.0, 0.0, -0.2], "range": [0.0, 0.0, 0.2], "range_without_RPBE": [0.0, 0.0, 0.0]}}}, "in_rev-vdW-DF2": {"apart": {"AlH3(N(CH3)3)*": "Al to 3 Mo; H to 1 Mo (×3)", "H*": "H to 3 Mo"}, "along_the_path": {"before": {"eV_against_the_top_on_the_structures_mesh": -0.08, "parting_Al1–H17_Å": 1.78, "bonded": "Al to 3 Mo; H to 1 Mo (×3)"}, "top": {"eV_against_the_top_on_the_structures_mesh": 0.0, "parting_Al1–H17_Å": 2.13, "bonded": "Al to 3 Mo; H to 1 Mo (×3)"}, "after": {"eV_against_the_top_on_the_structures_mesh": -0.5, "parting_Al1–H17_Å": 3.33, "bonded": "Al to 4 Mo; H to 1 Mo (×2); H to 3 Mo"}}, "at_the_top": {"bonds_to_the_slab_Å": {"Al1–Mo(s)": [2.57, 2.64, 2.66], "H15–Mo(s)": [1.89], "H16–Mo(s)": [1.85], "H17–Mo(s)": [1.81]}, "own_bonds_Å": {"Al1–N6": 2.05, "C2–N6": 1.49, "N6–C7": 1.49, "N6–C11": 1.49, "Al1–H15": 1.79, "Al1–H16": 1.76}, "bader_charge_e": 0.1, "bader_charges_e": {"Al1": 1.86, "C2": 0.26, "N6": -1.14, "C7": 0.27, "C11": 0.27}, "work_function_eV": {"the_layer_alone": 4.17, "with_it": 3.21}, "wavenumbers_cm-1": "575i 56 74 100 143 167 171 235 247 272 295 304 379 396 400 406 424 529 531 801 964 972 1032 1068 1086 1088 1215 1218 1221 1225 1320 1390 1393 1422 1426 1431 1432 1449 1452 1460 1461 1576 2927 2930 2935 3012 3015 3018 3043 3045 3049", "to_the_nearest_spectators_Å": ["H8–I(l) 2.81", "H4–I(l) 3.10", "H10–I(l) 3.19"], "structure_Å": "Al1 0.00 0.00 1.94; C2 -0.81 1.45 4.34; H3 -0.76 1.61 5.43; H4 -0.41 2.34 3.82; H5 -1.85 1.30 4.02; N6 0.01 0.26 3.97; C7 1.39 0.50 4.46; H8 2.03 -0.35 4.22; H9 1.37 0.65 5.56; H10 1.80 1.40 3.98; C11 -0.53 -0.95 4.64; H12 -0.54 -0.80 5.74; H13 0.10 -1.82 4.39; H14 -1.56 -1.14 4.29; H15 -0.08 -1.78 1.85; H16 1.51 0.89 1.75; H17 -1.28 1.65 1.50; Mo(s) -1.29 0.85 -0.12; Mo(s) -0.35 -1.77 -0.02; Mo(s) 1.47 0.81 -0.10; I(l) 3.69 -1.72 2.41; I(l) 0.65 4.81 2.28; I(l) 4.28 2.47 2.28"}}, "doubts": ["Some of these results are doubtful; see the notes after them."], "notes_on_the_results": {"doubts": ["On PET-MAD 11 of 56 starts of AlH3(N(CH3)3)* broke up, so it may split where it reaches the slab, as most of those starts put it in a ready hole in the layer. Its state is only the lowest that stayed whole.", "In rev-vdW-DF2 1 of 3 starts of AlH3(N(CH3)3)* on the clean face didn't stay as they were. The lowest of those became AlH2(N(CH3)3)* + H*, 0.11 eV above the given state, which may be short-lived.", "On PET-MAD 71 of 112 starts of AlH3(N(CH3)3)* on the clean face broke up, so it may split as it lands. Its state is only the lowest that stayed whole."]}, "run_times": ["a search for a fragment's layers with the learned potential PET-MAD (74 atoms): 528 s on 16 vCPUs (AMD EPYC).", "anneals by molecular dynamics, and relaxations with a learned potential, and not DFT (70 atoms): 91 s on one shared H100.", "relaxations with a learned potential, and not DFT (70 atoms): 1 s on one shared H100.", "rev-vdW-DF2 relaxation of a slab in our DFT code, 4 runs (70 atoms): 46 to 75 s each on 16 vCPUs (AMD EPYC).", "rev-vdW-DF2 single point on a slab in our DFT code, with a search for lower electronic states, 4 runs (70 to 87 atoms): 30 to 848 s each on 16 vCPUs (AMD EPYC, Intel Xeon).", "a search for a fragment's poses with the learned potential PET-MAD (81 atoms): 736 s on 16 vCPUs (Intel Xeon).", "a search for a step's saddles with the learned potential PET-MAD, 2 runs (81 to 87 atoms): 542 to 986 s each on 16 vCPUs (AMD EPYC, Intel Xeon).", "a search for a fragment's poses among spectators with the learned potential PET-MAD (87 atoms): 761 s on 16 vCPUs (AMD EPYC).", "rev-vdW-DF2 search for a saddle and its ends in our DFT code, with the learned potential PET-MAD choosing the steps (87 atoms): 546 s on 16 vCPUs (AMD EPYC).", "r²SCAN+rVV10 single point on a slab in our DFT code, with a search for lower electronic states, 2 runs (70 to 87 atoms): 183 to 316 s each on 16 vCPUs (AMD EPYC).", "optB88-vdW single point on a slab in our DFT code, with a search for lower electronic states, 2 runs (70 to 87 atoms): 106 to 159 s each on 16 vCPUs (Intel Xeon).", "RPBE single point on a slab in our DFT code, with a search for lower electronic states, 2 runs (70 to 87 atoms): 58 to 166 s each on 16 vCPUs (AMD EPYC, Intel Xeon).", "rev-vdW-DF2 force constants of an adsorbate by finite differences in our DFT code, 3 runs (87 atoms): 577 to 743 s each on 16 vCPUs (AMD EPYC, Intel Xeon)."]}